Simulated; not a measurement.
{"property": "formation energy and charge levels of a defect in a 2D semiconductor or insulator", "host": "monolayer MoS₂ (2H) under 2% biaxial compression", "formula": "MoS2", "defect": "an interstitial of S inside the layer", "symbol": "S_i", "series": ["Interstitials in monolayer MoS₂ under 2% biaxial compression, with what is put in changing", "S_i in monolayer MoS₂, with the biaxial strain changing"], "method": "Plane-wave PAW DFT in our DFT code, on a free-standing monolayer that repeats only in its plane, with no symmetry and no vibrations. r²SCAN+rVV10 made 103 rough relaxations in a cell of 48 sites at one k-point, from different sites, remade bonds, random moves and net spins, and from the lowest neutral shapes among 120 relaxations in the learned potential PET-MAD and in another. r²SCAN+rVV10 relaxed the lowest few at each charge in the main cell of 108 sites at Γ, and HSE06, which has no dispersion here, relaxed the lowest few of those, and each charge's shape at the next. r²SCAN+rVV10 also tried HSE06's lowest. rev-vdW-DF2 relaxed only r²SCAN+rVV10's lowest, or failing that HSE06's. Each of these three functionals has its own lattice, which is strained and held. Forces were brought under 0.025 eV/Å. The charges from −2 to +2 were tried. The screened hybrid is a single point on HSE06's structure. It is r²SCAN with a share of exact exchange that follows the sheet's calculated screening, from 6% at short range to 100% at long range. Spin–orbit coupling is only in the values that name it, which are single points with any moment along the normal. Each listed charge's lowest state in the main cell was tested by our DFT code's search for lower electronic states. A charged cell is corrected to a lone defect by our own form of the dielectric-slab correction (after Komsa and others, Phys. Rev. X 4, 031044), with r²SCAN+rVV10's static polarisabilities and the far atoms' potentials.", "lab_check_and_known_error": "This kind missed its lab check for levels, sites and ionisation energies, and passed it for the type of doping. The levels were measured by tunnelling in Mo and W dichalcogenides on substrates, while these sheets are free, and are themselves uncertain by 0.1 to 0.35 eV. With spin–orbit shifts added, HSE06's one-electron levels missed 21 measured depths by 0.30 eV on average (14% of the gap, against a mark of 10%), mostly by being shallower, and ordered 87% of clearly different pairs rightly. Its charge transition levels missed 12 by 0.29 eV (15%), the screened hybrid's by 0.27 (14%), and both ordered only 55% rightly. HSE06 had the measured type of doping in 24 of 26 cases, and the site, shape or spin in 10 of 14, some of them measured on thicker crystals, and two hosts' ionisation energies missed by 3% on average. Before doubtful measurements were set aside those were 25 of 29, 10 of 15 and, for three hosts, 6%. No formation energy was checked against a measurement. In r²SCAN+rVV10, and mostly in Mo and W dichalcogenides, a cell about twice as large moved formation energies and levels by 0.02 eV on average (under 1% of the mean energy or gap), though a shallow carrier's can move by 0.2. In that functional VASP repeated 49 formation energies to 0.02 eV on average (0.7% of their mean size), and 99 levels to under 0.01 eV (0.3% of the gap). In 59 cases from across this kind, a search with three times the starts found an HSE06 state that was over 0.1 eV lower (4% of a typical gap) at 10 of 195 charges, by up to 0.85 eV, though at none in a Mo or W dichalcogenide.", "definitions": "A defect counts as named while its guests stay near their sites and no other atom leaves its own by most of a bond. Other defects of the same atoms, such as swaps, weren't searched in full. Charge transition levels are thermodynamic, between the lowest shapes and spins found at each charge, and include the weakly screened energy of charging a sheet in vacuum. Of the band gaps, only the screened hybrid's and G₀W₀'s have that energy too, so a level just beyond another method's edge (a negative depth) can be inside a free sheet's gap. The screened hybrid's depths can be a few tenths of an eV too large, as its gap is mostly wider than G₀W₀'s and lacks spin–orbit coupling. A substrate or a dielectric would narrow the gap, and make donors and acceptors shallower. A carrier spreads over the cell if its mean weight on the outer half of the atoms is over 60% of that on all. A charge that is only such a carrier isn't counted, and a method that doesn't hold a charge has no value for its levels. A defect that is positive at mid-gap acts as a donor, and one that is negative as an acceptor, while a neutral one may still be a deep trap. There two charges are given where a level lies within 0.1 eV, and a neutral defect's spread carrier counts as given up. The screening length is 2π times the in-plane polarisability. One-electron levels are Kohn–Sham eigenvalues above that method's valence band, aligned by the far atoms with no charge correction. They're among the ten bands on either side of the last filled one, less those that spread over the cell. Without spin or spin–orbit coupling each holds two electrons. HSE06's solid reservoirs have r²SCAN+rVV10's cells, which are scaled to its own minimum unless they hold layers, chains or molecules. In a limit that is rich in one of the host's elements, the monolayer sets the other's, and no further compound is considered. A method in which the monolayer is unstable against its elements has no such limits. Heights count from the bent sheet, and nearest atoms are in Å from the defect's middle, with z along the normal. Moments are Hirshfeld's. A small v is a vacancy.", "notes": ["In HSE06 and r²SCAN+rVV10 neutral S_i is metastable, since the same atoms are lower as another defect, which is described at the end. No barrier between them was calculated, and no other neutral value is of that form.", "At the charge +1 the atoms ended as another defect than HSE06's, or didn't settle, in rev-vdW-DF2, so those values are left out.", "At the charge -1 the atoms ended as another defect than HSE06's, or didn't settle, in rev-vdW-DF2, so those values are left out.", "In HSE06 the level to the charge -2 lies well inside the conduction band, and isn't listed.", "This interstitial is highly metastable, and pushes one of the host's atoms off its site at only some charges. Each form is the lowest that stayed inside the sheet, so its levels and its stable and mid-gap charges may join different centres, and depend on which forms count."], "host_values": {"lattice_constants_Å": {"HSE06": [3.087], "r²SCAN+rVV10": [3.109], "rev-vdW-DF2": [3.107]}, "bonds_in_HSE06_Å": {"Mo–S": [2.37]}, "band_gap_eV": {"HSE06": 2.5, "screened hybrid": 3.01, "r²SCAN+rVV10": 2.03, "rev-vdW-DF2": 1.81, "r²SCAN+rVV10 with spin–orbit coupling": 1.92}, "valence_band_from_the_vacuum_eV": {"HSE06": -6.28, "screened hybrid": -6.58, "r²SCAN+rVV10": -6.1, "rev-vdW-DF2": -6.07, "r²SCAN+rVV10 with spin–orbit coupling": -6.03}, "static_screening_length_in_r²SCAN+rVV10_Å": 41.1, "formation_energy_eV_per_formula_unit": {"HSE06": -2.88, "r²SCAN+rVV10": -2.73, "rev-vdW-DF2": -2.64}}, "formation_energy_when_neutral_eV": {"caution": "Some of these results are doubtful; see the notes after them.", "from α-S": {"HSE06": 7.6, "r²SCAN+rVV10": 7.34, "rev-vdW-DF2": 7.07}, "Mo-rich": {"HSE06": 9.04, "r²SCAN+rVV10": 8.7, "rev-vdW-DF2": 8.39}, "S-rich": {"HSE06": 7.6, "r²SCAN+rVV10": 7.34, "rev-vdW-DF2": 7.07}, "notes_on_the_results": {"caution": ["At the charge 0 the same atoms were 6.4 eV lower as another defect, in HSE06, which isn't counted."]}}, "energy_released_as_the_free_neutral_atom_joins_the_sheet_eV": {"HSE06": -4.77, "r²SCAN+rVV10": -4.27, "rev-vdW-DF2": -3.92}, "charge_with_the_Fermi_level_at_mid_gap": {"HSE06": "0", "screened hybrid": "0", "r²SCAN+rVV10": "0"}, "charges_stable_within_the_gap": {"HSE06": [1, 0, -1], "screened hybrid": [1, 0, -1]}, "charge_transition_levels": [{"transition": "(+2/+1)", "caution": "Some of these results are doubtful; see the notes after them.", "from_the_vacuum_eV": {"HSE06": -6.61, "screened hybrid": -6.77, "r²SCAN+rVV10": -6.55, "r²SCAN+rVV10 with spin–orbit coupling": -6.55}, "above_the_valence_band_eV": {"HSE06": -0.33, "screened hybrid": -0.2, "r²SCAN+rVV10": -0.45, "r²SCAN+rVV10 with spin–orbit coupling": -0.52}, "below_the_conduction_band_eV": {"HSE06": 2.83, "screened hybrid": 3.21, "r²SCAN+rVV10": 2.48, "r²SCAN+rVV10 with spin–orbit coupling": 2.44}, "notes_on_the_results": {"caution": ["At the charge +2 the same atoms were 4.4 eV lower as another defect, in r²SCAN+rVV10's rough search, which isn't counted. At the charge +1 the same atoms were 5.1 eV lower as another defect, in r²SCAN+rVV10's rough search, which isn't counted."]}}, {"transition": "(+1/0)", "caution": "Some of these results are doubtful; see the notes after them.", "from_the_vacuum_eV": {"HSE06": -5.31, "screened hybrid": -5.35, "r²SCAN+rVV10": -5.44, "r²SCAN+rVV10 with spin–orbit coupling": -5.44}, "above_the_valence_band_eV": {"HSE06": 0.97, "screened hybrid": 1.22, "r²SCAN+rVV10": 0.66, "r²SCAN+rVV10 with spin–orbit coupling": 0.59}, "below_the_conduction_band_eV": {"HSE06": 1.53, "screened hybrid": 1.79, "r²SCAN+rVV10": 1.37, "r²SCAN+rVV10 with spin–orbit coupling": 1.33}, "notes_on_the_results": {"caution": ["At the charge +1 the same atoms were 5.1 eV lower as another defect, in r²SCAN+rVV10's rough search, which isn't counted. At the charge 0 the same atoms were 6.4 eV lower as another defect, in HSE06, which isn't counted."]}}, {"transition": "(0/-1)", "caution": "Some of these results are doubtful; see the notes after them.", "from_the_vacuum_eV": {"HSE06": -4.19, "screened hybrid": -4.19, "r²SCAN+rVV10": -4.33, "r²SCAN+rVV10 with spin–orbit coupling": -4.33}, "above_the_valence_band_eV": {"HSE06": 2.09, "screened hybrid": 2.39, "r²SCAN+rVV10": 1.78, "r²SCAN+rVV10 with spin–orbit coupling": 1.7}, "below_the_conduction_band_eV": {"HSE06": 0.41, "screened hybrid": 0.63, "r²SCAN+rVV10": 0.25, "r²SCAN+rVV10 with spin–orbit coupling": 0.22}, "notes_on_the_results": {"caution": ["At the charge 0 the same atoms were 6.4 eV lower as another defect, in HSE06, which isn't counted. At the charge -1 the same atoms were 5.9 eV lower as another defect, in HSE06, which isn't counted."]}}], "agreement_of_the_methods": "HSE06, r²SCAN+rVV10 and rev-vdW-DF2 agree on the sign of the formation energy from the elements, and span 0.53 eV, or 7% of the largest. HSE06, screened hybrid and r²SCAN+rVV10 agree on its charge at mid-gap. From the vacuum, the 3 functionals' (+2/+1) levels span 0.22 eV, or 9% of HSE06's gap. From the vacuum, the 3 functionals' (+1/0) levels span 0.13 eV, or 5% of HSE06's gap. From the vacuum, the 3 functionals' (0/-1) levels span 0.14 eV, or 6% of HSE06's gap.", "states": [{"charge": 2, "method": "HSE06", "net_spin_μB": 0, "structure": "One S lies in the sheet's middle plane, in a hollow, with 3 Mo at 2.13 Å and 6 S at 2.44 Å.", "Bader_charges_e": ["S -0.24"], "one_electron_levels_in_the_gap_eV": {"HSE06": ["1.82: empty, 85% on S, 15% on Mo", "2.07: empty, 56% on Mo, 44% on S", "2.17 (×2): empty, 56% on Mo, 44% on S", "2.31: empty, 50% on Mo, 50% on S", "2.40 (×2): empty, 60% on Mo, 40% on S"], "r²SCAN+rVV10 with spin–orbit coupling": ["1.19 (×2): empty", "1.53 (×2): empty", "1.57 (×4): empty", "1.74 (×4): empty", "1.77 (×2): empty"]}, "charge_correction_eV": 3.19, "nearest_atoms": ["S 0.00 0.00 -0.02", "Mo 0.00 2.13 0.00", "Mo 1.84 -1.06 0.00", "Mo -1.84 -1.06 0.00", "S 1.62 0.94 -1.57", "S 0.00 -1.87 -1.57", "S -1.62 0.94 -1.57", "S 0.00 -1.87 1.56", "S 1.62 0.93 1.56", "S -1.62 0.93 1.56", "Mo 3.15 1.82 0.00", "Mo -3.15 1.82 0.00", "Mo 0.00 -3.64 0.00"]}, {"charge": 1, "method": "HSE06", "net_spin_μB": 1, "structure": "One S lies 1.27 Å from the sheet's middle plane, in line with a site of Mo along the normal, with 3 S at 2.07 (×2) and 2.09 Å and 1 Mo at 2.17 Å. Of the host's atoms, these have drawn apart: Mo–S from 2.37 to 3.32 Å, Mo–S from 2.37 to 3.43 Å and Mo–S from 2.37 to 3.44 Å.", "largest_moments_μB": ["Mo 0.65", "Mo 0.09", "Mo 0.09"], "Bader_charges_e": ["S -0.10"], "one_electron_levels_in_the_gap_eV": {"HSE06": ["0.29: up, filled, 68% on Mo, 32% on S", "0.54: up, filled, 67% on Mo, 33% on S", "2.02: up, empty, 63% on S, 37% on Mo", "2.33 (×3): up, empty, 55% on Mo, 45% on S", "0.77: down, filled, 66% on Mo, 34% on S", "1.74: down, empty, 63% on Mo, 37% on S", "2.08: down, empty, 63% on S, 37% on Mo", "2.34 (×2): down, empty, 55% on Mo, 45% on S", "2.39: down, empty, 53% on Mo, 47% on S"], "r²SCAN+rVV10 with spin–orbit coupling": ["0.29: filled", "0.51: filled", "0.73: filled", "1.12: empty", "1.42: empty", "1.47: empty", "1.77 (×2): empty", "1.82 (×3): empty", "1.85: empty"]}, "charge_correction_eV": 0.81, "nearest_atoms": ["S 0.00 0.00 1.15", "S -0.06 1.98 1.75", "S 1.69 -1.03 1.76", "S -1.75 -1.01 1.68", "Mo -0.07 -0.03 -1.02", "Mo 3.06 -0.06 -0.07", "Mo 1.47 2.69 -0.07", "Mo 1.50 -2.71 -0.07", "Mo -1.61 2.66 -0.07", "Mo -1.62 -2.72 -0.09", "Mo -3.17 -0.03 -0.09", "S 3.01 1.75 1.50", "S -0.06 -3.58 1.49", "S -3.14 1.75 1.49", "S 1.77 -1.07 -1.84", "S -0.05 2.07 -1.84"], "next_states_found": [{"higher_by_eV": {"HSE06": 0.43}, "net_spin_μB": 1, "structure": "One S lies 0.72 Å from the sheet's middle plane, in a hollow, with 3 Mo at 2.19 Å and 3 S at 2.30 Å. The sheet bends by 0.2 Å across the cell."}]}, {"charge": 0, "method": "HSE06", "net_spin_μB": 0, "structure": "One Mo lies 1.16 Å along the normal from a site of Mo, with 4 S at 2.10 and 2.25 (×3) Å and 6 Mo at 3.33 Å. From it, that site's other neighbours are 3 S at 3.48 Å. One S lies 0.94 Å along the normal from a site of Mo, with 3 S at 2.09 Å and 1 Mo at 2.10 Å.", "Bader_charges_e": ["Mo +1.10", "S -0.09"], "one_electron_levels_in_the_gap_eV": {"HSE06": ["0.14: filled, 55% on Mo, 45% on S", "0.90 (×2): filled, 66% on Mo, 34% on S", "2.25: empty, 51% on S, 49% on Mo"], "r²SCAN+rVV10 with spin–orbit coupling": ["0.08 (×2): filled", "0.81 (×4): filled", "1.64 (×2): empty"]}, "nearest_atoms": ["Mo 0.00 0.00 -1.25", "S 0.00 0.00 0.86", "S 0.00 1.94 1.64", "S 1.68 -0.97 1.64", "S -1.68 -0.97 1.64", "S 0.00 2.16 -1.88", "S 1.87 -1.08 -1.88", "S -1.87 -1.08 -1.88", "Mo -1.55 2.72 -0.11", "Mo 1.58 -2.70 -0.10", "Mo 3.13 -0.02 -0.10", "Mo 1.55 2.72 -0.11", "Mo -3.13 -0.02 -0.10", "Mo -1.58 -2.70 -0.10", "S 3.07 1.77 1.47", "S -3.07 1.77 1.47", "S 0.00 -3.54 1.47", "S 3.13 1.80 -1.63", "S -3.13 1.80 -1.63", "S 0.00 -3.61 -1.63"], "next_states_found": [{"higher_by_eV": {"HSE06": 0.12}, "net_spin_μB": 0, "structure": "One S lies 1.20 Å from the sheet's middle plane, in a hollow, with 3 Mo at 2.28 Å and 3 S at 2.29 Å. The sheet bends by 0.3 Å across the cell."}]}, {"charge": -1, "method": "HSE06", "net_spin_μB": 3, "structure": "One S lies 1.02 Å from the sheet's middle plane, in a hollow, with 2 S at 2.25 and 2.30 Å and 3 Mo at 2.28 and 2.38 (×2) Å. Of the host's atoms, these have drawn apart: Mo–S from 2.37 to 3.46 Å and Mo–S from 2.37 to 3.49 Å. The sheet bends by 0.3 Å across the cell.", "largest_moments_μB": ["Mo 1.39", "S 0.26", "S 0.26", "S 0.20", "Mo 0.09", "S 0.08", "Mo 0.05"], "Bader_charges_e": ["S -0.40"], "one_electron_levels_in_the_gap_eV": {"HSE06": ["0.02: up, filled, 54% on Mo, 46% on S", "0.25: up, filled, 61% on Mo, 39% on S", "0.57: up, filled, 58% on Mo, 42% on S", "0.93: up, filled, 51% on S, 49% on Mo", "1.01: up, filled, 68% on S, 32% on Mo", "0.18: down, filled, 50% on Mo, 50% on S", "1.12: down, filled, 56% on S, 44% on Mo", "2.04: down, empty, 68% on S, 33% on Mo", "2.22: down, empty, 60% on Mo, 40% on S", "2.31: down, empty, 59% on Mo, 41% on S"], "r²SCAN+rVV10 with spin–orbit coupling": ["0.17: filled", "0.36: filled", "0.64: filled", "0.90: filled", "0.94: filled", "1.02: filled", "1.46: empty", "1.67: empty", "1.75: empty"]}, "charge_correction_eV": 0.79, "nearest_atoms": ["S 0.00 0.00 1.15", "S -1.32 1.60 2.03", "Mo -1.43 -0.83 -0.43", "S 0.73 -1.99 2.05", "Mo 2.10 -0.79 0.38", "Mo 0.38 2.22 0.36", "S 2.11 1.22 1.91", "S 0.57 -1.57 -1.41", "S -1.07 1.27 -1.42", "S -2.70 -1.57 1.37", "S 1.89 1.07 -1.18", "Mo -2.71 2.05 0.08", "Mo 0.43 -3.39 0.09"]}], "lowest_neutral_shapes_of_the_search": [{"method": "r²SCAN+rVV10, roughly, in the small cell", "above_the_lowest_eV": 0.0, "net_spin_μB": 0, "structure": "One Mo lies 1.17 Å along the normal from a site of Mo, with 4 S at 2.11 and 2.24 (×3) Å and 6 Mo at 3.35 Å. From it, that site's other neighbours are 3 S at 3.52 Å. One S lies 0.94 Å along the normal from a site of Mo, with 1 Mo at 2.11 Å and 3 S at 2.13 Å."}, {"method": "r²SCAN+rVV10, roughly, in the small cell", "above_the_lowest_eV": 0.39, "net_spin_μB": 0, "structure": "One S lies 1.19 Å from the sheet's middle plane, in a hollow, with 3 S at 2.26 Å and 3 Mo at 2.30 Å. The sheet bends by 0.2 Å across the cell."}, {"method": "r²SCAN+rVV10, roughly, in the small cell", "above_the_lowest_eV": 1.01, "net_spin_μB": 0, "structure": "One Mo lies 1.31 Å sideways from a site of Mo, with 7 S at 2.32, 2.38 (×4) and 2.59 (×2) Å and 4 Mo at 2.43 (×2) and 3.46 (×2) Å. From it, that site's other neighbours are 2 S at 3.87 Å. One S lies 1.01 Å sideways from a site of Mo, with 2 S at 2.19 Å and 3 Mo at 2.28, 2.30 and 2.32 Å."}], "the_same_neutral_atoms_as_another_defect": {"lower_by_eV": {"HSE06": 6.43, "r²SCAN+rVV10": 6.27}, "method": "HSE06", "net_spin_μB": 0, "structure": "One S lies 1.89 Å beyond the sheet's outer plane of atoms, in line with a site of S along the normal, with 1 S at 1.93 Å."}, "run_times": ["r²SCAN+rVV10 single point in our DFT code (48 atoms): 12 s on 4 vCPUs (AMD EPYC).", "r²SCAN+rVV10 rough relaxations of the search, up to eight in turn, in our DFT code, 20 runs (49 atoms): 83 to 5,119 s each on 4 vCPUs (AMD EPYC, Intel Xeon).", "relaxations with a learned potential, and not DFT (49 atoms): 13 s on one shared H100.", "relaxations with the learned potential PET-MAD, and not DFT (49 atoms): 133 s on 16 vCPUs (Intel Xeon).", "r²SCAN+rVV10 single point in our DFT code, 7 runs (108 to 109 atoms): 25 to 172 s each on 16 vCPUs (AMD EPYC, AMD EPYC 9755, Intel Xeon).", "r²SCAN+rVV10 relaxation in our DFT code, 12 runs (109 atoms): 50 to 679 s each on 16 vCPUs (AMD EPYC, AMD EPYC 9755, Intel Xeon).", "HSE06 single point in our DFT code (108 atoms): 11 s on one H200.", "HSE06 relaxation in our DFT code, 13 runs (109 atoms): 10 to 65 s each on one H100.", "r²SCAN+rVV10 search for a lower electronic state in our DFT code, 7 runs (109 atoms): 222 to 588 s each on 16 vCPUs (AMD EPYC, AMD EPYC 9755, Intel Xeon).", "HSE06 search for a lower electronic state in our DFT code, 6 runs (109 atoms): 32 to 41 s each on one H100.", "screened hybrid single point in our DFT code (108 atoms): 22 s on one H200.", "screened hybrid single point with a search for a lower electronic state in our DFT code, 5 runs (109 atoms): 28 to 94 s each on one H100.", "rev-vdW-DF2 single point in our DFT code (108 atoms): 20 s on 16 vCPUs (AMD EPYC).", "rev-vdW-DF2 relaxation with a search for a lower electronic state in our DFT code, 5 runs (109 atoms): 68 to 550 s each on 16 vCPUs (AMD EPYC 9755, Intel Xeon).", "r²SCAN+rVV10 spin–orbit single point in our DFT code (108 atoms): 13 s on one H200.", "r²SCAN+rVV10 spin–orbit single point with a search for a lower electronic state in our DFT code, 5 runs (109 atoms): 15 to 29 s each on one H100."]}